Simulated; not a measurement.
{"formula": "AgHg2GaS4", "space_group": "I-42m", "property": "lattice thermal conductivity", "of": {"temperature_K": 300}, "method": {"name": "the phonons' Boltzmann equation with three-phonon, four-phonon and isotope scattering, and wave-like tunnelling between branches, on forces from r²SCAN", "program": "The DFT code, phono3py 4.13 and FourPhonon 1.3, with our own scripts for the force constants", "known_error": "In our test of r²SCAN near 300 K on 7 crystals with such strongly damped phonons, it was typically a factor of 1.4 from the measured value, and mostly too low."}, "notes": ["The crystal is taken as perfectly ordered, and any mixing of its elements on one kind of site, as in a solid solution, would usually lower the conductivity, and greatly if their masses differ widely.", "The conductivity is a mean over directions, for the perfect lattice as it is at 0 K, whether or not that survives to this temperature.", "The force constants were fitted to the forces in 140 randomly displaced supercells, with Born charges found by perturbation theory with r²SCAN.", "The strongest bonds set the cubic forces' share, which says little of a loosely held atom.", "The carriers' medians are weighted by the heat that each mode carries, and that of the free path needn't be the product of the other two. These medians follow whichever modes still carry the heat, so more scattering can raise them.", "Branches are counted from the lowest at each wavevector.", "The phonons' mesh has 1,210 wavevectors, and a listed mode's share of the heat is that of all its equivalent wavevectors together. The modes nearest Γ also stand for the longer waves that the mesh misses, so their shares, and those of the lowest frequencies, depend on the mesh. The four-phonon rates are sampled at random, so the lifetime and share of a mode that is scattered mostly that way can be far off.", "Tunnelling between branches is in the conductivity, and is left out of the shares of the heat and of the medians.", "The grains' walls are taken to scatter every phonon. The values by axis within one grain have the bulk crystal's tunnelling.", "Wavevectors q are in the reciprocal axes of the conventional cell.", "The values leave out spin–orbit coupling.", "The remaining notes are on the crystal's structure and ground state.", "r²SCAN puts Cu's and Ag's filled d levels too high, so such a compound's gap is typically 0.6 to 1.1 eV too narrow, and can close."], "caution": "Some of these results are doubtful; see the notes after them.", "values": {"conductivity_W_per_m_K": 0.38, "conductivity_by_axis_W_per_m_K": {"a": 0.43, "b": 0.43, "c": 0.29}, "isotopically_pure_conductivity_W_per_m_K": 0.39, "conductivity_in_100_nm_grains_W_per_m_K": 0.36, "conductivity_by_axis_within_one_100_nm_grain_W_per_m_K": {"a": 0.4, "b": 0.4, "c": 0.27}, "frequency_below_which_heat_is_carried_in_100_nm_grains_cm-1": {"50%": 37, "90%": 226}, "percent_of_heat_by_the_lowest_three_branches_in_100_nm_grains": 43, "lattice_thermal_diffusivity_mm2_per_s": 0.24, "isochoric_heat_capacity_MJ_per_m3_K": 1.62, "heat_carriers": {"median_free_path_nm": 3.1, "median_speed_km_per_s": 1.1, "median_lifetime_ps": 2.3, "percent_of_heat_capacity_that_carries_half_the_heat": 1.2}, "frequency_below_which_heat_is_carried_cm-1": {"50%": 29, "90%": 216}, "percent_of_heat_by_frequency_cm-1": {"0 to 50": 63, "50 to 100": 18, "100 to 150": 8, "150 to 200": 0, "200 to 250": 4, "250 to 300": 2, "over 300": 4}, "percent_of_heat_by_branch": {"1": 20, "2": 23, "3": 6, "4": 2, "5": 3, "6": 10, "7 to 24": 37}, "modes_that_carry_the_most_heat": [{"branch": 2, "at": "q = (1/11, 0, 0)", "equivalent_wavevectors": 4, "frequency_cm-1": 9, "speed_km_per_s": 1.8, "lifetime_ps": 38, "percent_of_heat": 6.0}, {"branch": 1, "at": "q = (1/11, 0, 0)", "equivalent_wavevectors": 4, "frequency_cm-1": 8, "speed_km_per_s": 1.4, "lifetime_ps": 35, "percent_of_heat": 3.3}, {"branch": 2, "at": "q = (1/11, 1/11, 1/5)", "equivalent_wavevectors": 8, "frequency_cm-1": 12, "speed_km_per_s": 1.1, "lifetime_ps": 30, "percent_of_heat": 3.3}, {"branch": 1, "at": "q = (1/11, 0, 1/5)", "equivalent_wavevectors": 8, "frequency_cm-1": 9, "speed_km_per_s": 1.1, "lifetime_ps": 29, "percent_of_heat": 3.1}, {"branch": 2, "at": "q = (1/11, 1/11, 0)", "equivalent_wavevectors": 4, "frequency_cm-1": 16, "speed_km_per_s": 1.9, "lifetime_ps": 16, "percent_of_heat": 2.5}, {"branch": 2, "at": "q = (1/11, 0, 1/5)", "equivalent_wavevectors": 8, "frequency_cm-1": 16, "speed_km_per_s": 1.5, "lifetime_ps": 11, "percent_of_heat": 2.4}, {"branch": 1, "at": "q = (2/11, 0, 1/5)", "equivalent_wavevectors": 8, "frequency_cm-1": 15, "speed_km_per_s": 1.4, "lifetime_ps": 15, "percent_of_heat": 2.2}, {"branch": 2, "at": "q = (2/11, 1/11, 1/5)", "equivalent_wavevectors": 16, "frequency_cm-1": 18, "speed_km_per_s": 1.5, "lifetime_ps": 7.3, "percent_of_heat": 2.2}], "heat_capacity_weighted_anharmonic_linewidth_percent_of_frequency": 8.0, "that_linewidth_without_four_phonon_scattering_percent": 4.9, "cubic_forces_at_classical_thermal_displacements_percent_of_harmonic": 25, "four_phonon_percent_of_heat_carrying_phonons_scattering": 45, "tunnelling_percent_of_conductivity": 35}, "structure": {"cell": {"a": 5.841, "c": 11.124}, "sites": [["Ag", "2a", 0, 0, 0], ["Hg", "4d", 0, 0.5, 0.25], ["Ga", "2b", 0, 0, 0.5], ["S", "8i", 0.2304, 0.2304, 0.3856]], "relaxed_in": "r²SCAN", "starting_structure": "a calculated one, made by putting other elements into a structure from the Materials Project or the Crystallography Open Database and relaxing it with the learned potential PET-OMat"}, "ground_state": {"method": "r²SCAN", "program": "dft", "energy_above_hull_meV_per_atom": 18, "magnetic_order": "none"}, "notes_on_the_results": {"notes": ["The conductivity would be 91% higher without four-phonon scattering, and 1% lower in the relaxation-time approximation. The rise without four-phonon scattering is more than those collisions' share suggests, partly since it rests on modes with little other scattering, which are sampled coarsely.", "Our own correction for the longest sound waves, which phono3py's mesh samples poorly, gives 8% of the conductivity.", "Tunnelling isn't calculated again for the mean values without four-phonon scattering, with one isotope of each element and in grains, but is held at 0.13 W/(m K).", "By the fitted force constants, the lowest optical mode at Γ is 24 cm⁻¹, moving the atoms mostly perpendicular to c, with 46% of its kinetic energy on Ag, 39% on Hg and 11% on S; and the lowest mode of the waves that double the cell, at the zone-boundary point q = (0, 0, 1), is 17 cm⁻¹, moving the atoms mostly along c, with 94% of its kinetic energy on Hg. Under 40 cm⁻¹ the fit can be off by tens of cm⁻¹, and can hide a weak instability.", "At 300 K its phonons are strongly damped. Heat then also shifts their frequencies, which is left out, and can change the value by a third or more.", "A separate calculation of its harmonic spectrum, by frozen waves, found no imaginary mode at its own wavevectors."]}, "run_times": {"this_property": ["Drawing of randomly displaced supercells: 1 s on 4 vCPUs (AMD EPYC).", "r²SCAN single point, 76 runs: from 8 s to 33 s (both of those: 40 atoms, 9 k-points) on 16 vCPUs, summing to 16 min.", "r²SCAN single point, 68 runs: from 12 s (24 atoms, 9 k-points) to 30 s (40 atoms, 6 k-points) on 4 vCPUs (AMD EPYC), summing to 24 min.", "r²SCAN DFPT permittivity and Born charges with their ground state (8 atoms, 200 k-points, further k-points of its own for the field's response): 34 s on 16 vCPUs (AMD EPYC).", "phono3py and FourPhonon, phonon Boltzmann transport with three-phonon scattering and randomly sampled four-phonon processes, after a fit of force constants to given forces (8 atoms, 1,210 three-phonon q-points): 2.0 min on 16 vCPUs (AMD EPYC).", "Together these used 6.6 vCPU-hours."]}}